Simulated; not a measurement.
{"series": "Mo on Cd's site in different crystals", "what_changes": "the host, in order of its band gap", "about": "These values are gathered from the members' own records, and the series may have further members that aren't given here. A pair of members is compared in the methods that have both. The methods disagree on it if two put it in opposite orders, each by more than any stated margin, and it's otherwise too close to tell if one is within that margin. Signs are counted likewise. A percentage is null where the mean size is within the margin. Agreement between methods doesn't show that they're right.", "quantities": [{"quantity": "the donor level, at which it stops being positive, in eV below the conduction-band bottom", "methods_and_checks": ["Each member is one guest atom in a supercell at one k-point, corrected for the cell's size, and usually by a larger cell in r²SCAN, which in narrow gaps has four. With VASP its structures were searched for in PBEsol and relaxed in r²SCAN, with rVV10 where that is named. The hybrids HSE06 and DD-RSH-CAM, in our DFT code, start mainly from those and from each other's, and r²SCAN's levels are set against HSE06's band edges, so the three aren't independent. Spin–orbit coupling is left out. Where an element has several sites, members may be on different ones. A value that isn't settled is left out, and the members' own records have further doubts. On 104 measured levels r²SCAN was 14% of the gap off on average, which passed our mark. It missed on 3d metals on a site and in Ge. On 105 measured levels HSE06 was 13% of the gap off on average, which passed our mark. It missed on 3d metals on a site, on interstitials and in Ge. On 98 measured levels DD-RSH-CAM was 16% of the gap off on average, which passed our mark. It missed on 3d metals on a site, on interstitials, in Ge, on single acceptors, on interstitial hydrogen and on 3d metals. The tests of the method as it's run here weren't blind: the calculation, and our rules for which values count, were refined after results on those cases had been seen, though nothing was fitted to them. In earlier blind tests against measurement, all three passed our mark on hydrogen and missed it on single donors, and r²SCAN passed it on 3d metals and missed it on single acceptors. A level in the gap is never negative, so the tally of signs says nothing here."], "members": [{"member": "CdSe (P6_3mc)", "r²SCAN+rVV10": 0.03, "HSE06": 0.14, "DD-RSH-CAM": 0.47}, {"member": "CdTe (F-43m)", "note": "It was also given starting structures that our other runs suggested, which other members may have lacked.", "r²SCAN+rVV10": 0.55, "HSE06": 0.72, "DD-RSH-CAM": 1.03}, {"member": "CdS (F-43m)", "note": "It isn't settled in r²SCAN.", "HSE06": 0.15, "DD-RSH-CAM": 0.44}, {"member": "CdS (P6_3mc)", "note": "It isn't settled in r²SCAN+rVV10.", "HSE06": 0.33, "DD-RSH-CAM": 0.62}, {"member": "Mg3CdTe4 (P-43m)", "r²SCAN+rVV10": 1.42, "HSE06": 1.61, "DD-RSH-CAM": 2.07}], "agreement": {"margin": 0.05, "all methods": {"on_each_member's_sign": {"agree": 4, "disagree": 0, "too_close_to_tell": 1}, "on_each_pair's_order": {"agree": 9, "disagree": 0, "too_close_to_tell": 1}}, "DD-RSH-CAM against HSE06": {"on_each_member's_sign": {"agree": 5, "disagree": 0}, "on_each_pair's_order": {"agree": 9, "disagree": 0, "too_close_to_tell": 1}, "mean_difference": 0.336, "mean_absolute_difference_as_percent_of_the_mean_size": 56.9, "mean_absolute_difference_in_changes_between_members_as_percent_of_their_mean_size": 10.8}, "r²SCAN+rVV10 against HSE06": {"on_each_member's_sign": {"agree": 2, "disagree": 0, "too_close_to_tell": 1}, "on_each_pair's_order": {"agree": 3, "disagree": 0}, "mean_difference": -0.157, "mean_absolute_difference_as_percent_of_the_mean_size": 19.0, "mean_absolute_difference_in_changes_between_members_as_percent_of_their_mean_size": 5.4}}}, {"quantity": "the acceptor level, at which it turns negative, in eV above the valence-band top", "methods_and_checks": ["Each member is one guest atom in a supercell at one k-point, corrected for the cell's size, and usually by a larger cell in r²SCAN, which in narrow gaps has four. With VASP its structures were searched for in PBEsol and relaxed in r²SCAN, with rVV10 where that is named. The hybrids HSE06 and DD-RSH-CAM, in our DFT code, start mainly from those and from each other's, and r²SCAN's levels are set against HSE06's band edges, so the three aren't independent. Spin–orbit coupling is left out. Where an element has several sites, members may be on different ones. A value that isn't settled is left out, and the members' own records have further doubts. On 104 measured levels r²SCAN was 14% of the gap off on average, which passed our mark. It missed on 3d metals on a site and in Ge. On 105 measured levels HSE06 was 13% of the gap off on average, which passed our mark. It missed on 3d metals on a site, on interstitials and in Ge. On 98 measured levels DD-RSH-CAM was 16% of the gap off on average, which passed our mark. It missed on 3d metals on a site, on interstitials, in Ge, on single acceptors, on interstitial hydrogen and on 3d metals. The tests of the method as it's run here weren't blind: the calculation, and our rules for which values count, were refined after results on those cases had been seen, though nothing was fitted to them. In earlier blind tests against measurement, all three passed our mark on hydrogen and missed it on single donors, and r²SCAN passed it on 3d metals and missed it on single acceptors. A level in the gap is never negative, so the tally of signs says nothing here."], "members": [{"member": "CdSe (P6_3mc)", "note": "None was found in each method."}, {"member": "CdTe (F-43m)", "note": "None was found in r²SCAN+rVV10 and HSE06. It was also given starting structures that our other runs suggested, which other members may have lacked.", "DD-RSH-CAM": 1.75}, {"member": "CdS (F-43m)", "note": "None was found in HSE06 and DD-RSH-CAM. None is counted, though there may be one, in r²SCAN."}, {"member": "CdS (P6_3mc)", "note": "None was found in HSE06 and DD-RSH-CAM. None is counted, though there may be one, in r²SCAN+rVV10."}, {"member": "Mg3CdTe4 (P-43m)", "r²SCAN+rVV10": 2.14, "HSE06": 2.11, "DD-RSH-CAM": 2.38}]}, {"quantity": "formation energy from the elements at 0 K, with the Fermi level in mid-gap, in eV", "methods_and_checks": ["The guest comes from its element at 0 K, and any atom that it replaces returns to its own, so no compound limits their chemical potentials. The Fermi level is in the middle of HSE06's gap, and each method has its own lowest charge there. The elements have r²SCAN's structures and magnetic orders in each method, but for weak moments and moves worth under 0.05 eV, and any change that r²SCAN found in a larger supercell is added in each. Unless it's noted otherwise, the r²SCAN and rev-vdW-DF2 values are VASP's, shifted by our DFT code's difference from it on single points in r²SCAN. The HSE06 value comes from the same code and supercells as its levels, with no dispersion forces. The rev-vdW-DF2 value comes from single points in VASP on r²SCAN's structures and spins, at each charge within 0.5 eV of the lowest in r²SCAN. HSE06's and rev-vdW-DF2's formation energies haven't been checked against measurements."], "members": [{"member": "CdSe (P6_3mc)", "note": "HSE06's value rests on elemental Mo, and a hybrid is poorly suited to a metal with partly filled d bands.", "r²SCAN+rVV10": 2.21, "HSE06": 2.12, "rev-vdW-DF2": 2.27}, {"member": "CdTe (F-43m)", "note": "HSE06's value rests on elemental Mo, and a hybrid is poorly suited to a metal with partly filled d bands. It was also given starting structures that our other runs suggested, which other members may have lacked.", "r²SCAN+rVV10": 2.99, "HSE06": 2.9, "rev-vdW-DF2": 3.26}, {"member": "CdS (F-43m)", "note": "HSE06's value rests on elemental Mo, and a hybrid is poorly suited to a metal with partly filled d bands.", "r²SCAN": 1.47, "HSE06": 1.5, "rev-vdW-DF2": 1.73}, {"member": "CdS (P6_3mc)", "note": "HSE06's value rests on elemental Mo, and a hybrid is poorly suited to a metal with partly filled d bands.", "r²SCAN+rVV10": 1.77, "HSE06": 1.67, "rev-vdW-DF2": 1.91}, {"member": "Mg3CdTe4 (P-43m)", "note": "The charge in mid-gap is 0 in r²SCAN+rVV10, 0 in HSE06, +1 in rev-vdW-DF2. HSE06's value rests on elemental Mo, and a hybrid is poorly suited to a metal with partly filled d bands.", "r²SCAN+rVV10": 3.32, "HSE06": 3.0, "rev-vdW-DF2": 3.7}], "agreement": {"margin": 0.1, "all methods": {"on_each_member's_sign": {"agree": 5, "disagree": 0}, "on_each_pair's_order": {"agree": 9, "disagree": 0, "too_close_to_tell": 1}}, "rev-vdW-DF2 against HSE06": {"on_each_member's_sign": {"agree": 5, "disagree": 0}, "on_each_pair's_order": {"agree": 9, "disagree": 0, "too_close_to_tell": 1}, "mean_difference": 0.336, "mean_absolute_difference_as_percent_of_the_mean_size": 15.0, "mean_absolute_difference_in_changes_between_members_as_percent_of_their_mean_size": 29.1}, "r²SCAN+rVV10 against HSE06": {"on_each_member's_sign": {"agree": 4, "disagree": 0}, "on_each_pair's_order": {"agree": 5, "disagree": 0, "too_close_to_tell": 1}, "mean_difference": 0.15, "mean_absolute_difference_as_percent_of_the_mean_size": 6.2, "mean_absolute_difference_in_changes_between_members_as_percent_of_their_mean_size": 14.7}}}]}